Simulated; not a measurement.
{"material": "amorphous SiO₂/largely crystalline HfO₂ with an oxide layer of 50% Bi and 50% Rb", "family": "dipole layers between amorphous silica and largely crystalline hafnia", "design": {"dopant": "Rb", "codopant": "Bi", "share": 50}, "added_cations_1e14_per_cm2": {"Bi": 3.63, "Rb": 3.63}, "method": "Learned potentials made this structure. NEP89 quenched the two films, and PET-MAD relaxed them, and then, with every mass set to 25 u, melted the middle of the stack at 5000 K, held it at 3200 K for 4.5 ps, cooled it to 1400 K in 9 ps and then to 100 K, and relaxed it. r²SCAN at 500 eV (PAW, Γ point, dipole correction) then relaxed it for up to 12 steps, towards 0.12 eV/Å. Atoms tagged 0 stayed where the potentials put them, and those tagged 2 moved as one body. The undoped stacks' and crystalline oxides' values were calculated beforehand in the DFT code, with the same PAW files. A threshold shift is the vacuum step of a blank, which is the same stack with a layer of HfO₂, less this stack's.", "check_against_measurements": "This method missed its check: for six elements, differences between mean shifts were 0.32 V off, where 0.25 was allowed and predicting no change gives 0.44. That supports a large change's direction, and not its size. The other quantities are unchecked. No measured shift was compared for Bi. No measured shift was compared for Rb.", "limits": "There is no silicon channel, gate metal or fixed charge, and the layer was put at the interface by hand. The potentials have no explicit long-range electrostatics. PET-MAD's energies favour large dipoles more than r²SCAN's do, so it probably exaggerates differences between layers. The slab's free faces can set its gap. The melt's height is fixed by an assumed volume for each oxide, which the added thickness mostly repeats.", "note": "This is one small glass. Its step scatters from glass to glass by 0.6 to 1.2 V, depending on the layer, so only the mean of many is a prediction. A state's shares are as the DFT code divides it among the atoms, and another division would give other shares.", "zero_of_the_shifts": "The blank only adds HfO₂ to HfO₂, which should shift nothing, yet its vacuum step lies 0.26 ± 0.05 V from that of the stack with no layer, for an unknown cause. So the zero of these shifts is unsure by about that much, and those from the blank were mostly more negative than the measured ones.", "threshold_shift_of_all_cells_V": {"mean": -1.422, "standard_error": 0.084, "cells": 125, "mean_from_the_stack_with_no_layer": -1.171}, "r2SCAN": {"vacuum_step_hafnia_less_silica_eV": -0.327, "slab_gap_eV": 3.618, "highest_filled_state_shares": {"O": 0.95, "Si": 0.0, "Hf": 0.05, "Bi": 0.0, "Rb": 0.0}, "lowest_empty_state_shares": {"O": 0.44, "Si": 0.01, "Hf": 0.09, "Bi": 0.39, "Rb": 0.07}, "threshold_shift_V": -0.764, "largest_force_left_eV_per_angstrom": 0.109, "dopants": {"Bi": {"effective_coordination_number": 3.78, "oxygen_bond_angstrom": 2.201, "share_of_its_oxygens_on_Si": 0.27, "share_of_its_oxygens_on_Hf": 0.8}, "Rb": {"effective_coordination_number": 6.57, "oxygen_bond_angstrom": 3.144, "share_of_its_oxygens_on_Si": 0.84, "share_of_its_oxygens_on_Hf": 0.32}}, "Si_O_Si_bridges": 43, "oxygens_on_one_Si": 10, "O_O_bonds": 0}, "structure_from_the_learned_potentials": {"cell_angstrom": [10.5, 10.5, 30.0], "elements": "O O O Si O O Si Si O O O O O O Si O O Si Si O O O Si O O Si Si Si Si O O O Si Si O O O O O O O O O Si O Si O O O O O O Si Si Si O Si O Si O Si O O Si O Si Si O O O O O O O Hf Hf O O O Hf O O O Hf O Hf Hf O O O O Hf O Hf O O Hf O Hf O Hf O O Hf O Hf O O O O O O Hf O O O O Hf Hf Hf O O O O O Hf O Hf O O O Hf Hf Hf O O Hf O Hf O O O O O O O Bi Rb O Bi Bi O Rb O O O O Rb Bi Rb", "tags": "0101010001001100011110011111000000101000011100110011001110000000111100112121111221111222211111112111122221221222211122112221111212112112212211211111111111111111", "positions_angstrom": [[1.491, 1.993, 8.96], [2.123, 4.093, 10.473], [9.067, 2.102, 5.454], [5.826, 6.088, 17.368], [9.126, 8.83, 7.611], [2.838, 5.734, 12.354], [10.117, 4.784, 8.335], [3.852, 3.66, 6.623], [1.049, 8.034, 7.678], [2.481, 8.252, 13.204], [8.272, 7.332, 5.611], [5.706, 0.946, 8.181], [7.53, 2.101, 9.921], [0.381, 10.083, 9.218], [5.2, 6.271, 7.237], [8.322, 10.027, 5.416], [3.523, 3.583, 8.183], [0.796, 0.914, 10.013], [2.0, 4.342, 12.099], [2.694, 3.148, 12.876], [6.267, 9.374, 12.354], [2.605, 4.09, 5.71], [10.39, 8.672, 8.614], [1.984, 0.532, 11.096], [8.917, 6.13, 11.853], [8.482, 2.02, 11.28], [5.937, 9.446, 10.799], [9.319, 4.709, 12.643], [1.323, 4.971, 6.085], [8.034, 4.657, 5.808], [4.728, 7.453, 6.232], [4.507, 6.543, 8.685], [7.152, 0.854, 8.932], [3.943, 8.838, 6.527], [2.975, 7.737, 10.514], [4.949, 4.838, 6.533], [10.165, 5.121, 9.896], [9.481, 3.463, 7.632], [6.614, 1.457, 5.735], [8.233, 0.871, 7.713], [0.058, 4.29, 5.346], [7.153, 10.067, 9.899], [4.258, 0.856, 12.591], [4.093, 7.95, 9.387], [1.112, 4.947, 7.713], [1.286, 8.006, 6.066], [9.992, 1.468, 10.835], [3.836, 2.172, 10.274], [4.82, 10.1, 6.101], [6.773, 6.34, 7.498], [8.596, 3.569, 11.745], [9.737, 7.777, 9.788], [9.26, 3.594, 6.014], [5.319, 1.043, 6.59], [2.706, 2.995, 9.438], [1.32, 9.105, 18.511], [3.614, 0.808, 11.136], [9.29, 6.03, 7.696], [9.034, 8.709, 5.987], [0.013, 8.662, 5.338], [8.076, 6.075, 6.615], [2.578, 8.879, 5.677], [1.52, 6.485, 5.588], [8.101, 0.973, 6.09], [4.952, 10.178, 15.083], [2.348, 7.294, 11.981], [10.04, 6.53, 10.743], [0.435, 4.482, 12.576], [3.565, 8.89, 8.106], [4.25, 2.17, 6.194], [0.784, 7.034, 11.594], [7.757, 1.214, 12.44], [6.996, 5.387, 23.956], [3.314, 3.488, 15.771], [4.284, 5.624, 24.056], [2.605, 8.815, 20.104], [7.483, 2.861, 16.108], [3.377, 9.429, 21.93], [7.695, 10.278, 14.905], [4.401, 1.721, 24.095], [8.308, 0.272, 24.098], [7.277, 2.005, 18.983], [7.549, 4.056, 20.877], [5.484, 3.231, 16.089], [9.142, 9.03, 17.192], [7.066, 7.314, 23.27], [1.502, 3.58, 22.487], [5.363, 7.337, 24.489], [0.082, 3.504, 24.075], [6.104, 10.02, 18.124], [4.626, 5.43, 18.275], [6.278, 0.423, 13.704], [7.267, 5.866, 18.098], [9.795, 8.879, 18.976], [8.352, 1.444, 21.714], [1.818, 1.248, 16.957], [9.659, 9.094, 23.891], [1.999, 7.004, 20.744], [4.381, 5.127, 20.226], [5.002, 3.303, 20.346], [5.279, 1.525, 19.39], [8.125, 8.072, 24.663], [8.411, 6.197, 22.125], [9.274, 5.124, 23.65], [5.791, 1.971, 22.663], [8.835, 2.368, 19.989], [2.815, 2.131, 23.014], [4.994, 5.411, 22.241], [9.759, 0.604, 19.078], [2.43, 5.037, 23.493], [3.079, 0.013, 24.255], [8.583, 9.028, 22.181], [6.486, 3.893, 22.508], [2.477, 4.444, 20.728], [4.305, 8.27, 19.275], [1.561, 5.193, 17.805], [10.358, 6.784, 24.136], [4.274, 8.951, 23.725], [6.093, 8.657, 20.072], [1.419, 0.856, 18.851], [4.732, 3.671, 24.57], [5.592, 0.032, 24.216], [8.119, 3.311, 23.554], [1.134, 2.839, 18.984], [10.048, 6.828, 19.474], [8.121, 5.975, 19.984], [3.405, 0.526, 19.388], [9.486, 1.816, 23.432], [4.516, 10.185, 10.402], [0.306, 0.366, 24.043], [6.105, 0.119, 20.662], [1.671, 3.293, 16.999], [6.928, 0.131, 22.59], [0.828, 5.188, 19.602], [0.06, 3.31, 15.928], [2.977, 7.364, 23.951], [1.788, 0.235, 22.522], [9.492, 4.303, 19.413], [1.394, 6.842, 22.744], [5.899, 8.785, 22.322], [0.399, 1.975, 21.883], [0.214, 5.148, 21.993], [0.936, 8.81, 22.859], [7.954, 8.204, 19.627], [6.099, 6.571, 20.404], [5.572, 8.03, 10.128], [4.413, 9.426, 16.98], [0.04, 9.745, 13.619], [5.326, 2.254, 14.362], [8.826, 4.446, 16.188], [7.944, 0.321, 16.969], [1.223, 10.265, 20.686], [7.018, 7.398, 14.313], [8.687, 4.89, 14.09], [5.487, 7.564, 16.769], [4.934, 2.037, 17.513], [5.876, 5.193, 15.989], [5.802, 4.598, 10.621], [3.203, 1.709, 14.338], [2.959, 6.372, 15.35]]}, "structure_after_r2SCAN": {"cell_angstrom": [10.5, 10.5, 30.0], "elements": "O O O Si O O Si Si O O O O O O Si O O Si Si O O O Si O O Si Si Si Si O O O Si Si O O O O O O O O O Si O Si O O O O O O Si Si Si O Si O Si O Si O O Si O Si Si O O O O O O O Hf Hf O O O Hf O O O Hf O Hf Hf O O O O Hf O Hf O O Hf O Hf O Hf O O Hf O Hf O O O O O O Hf O O O O Hf Hf Hf O O O O O Hf O Hf O O O Hf Hf Hf O O Hf O Hf O O O O O O O Bi Rb O Bi Bi O Rb O O O O Rb Bi Rb", "tags": "0101010001001100011110011111000000101000011100110011001110000000111100112121111221111222211111112111122221221222211122112221111212112112212211211111111111111111", "positions_angstrom": [[1.491, 1.993, 8.96], [2.189, 4.101, 10.464], [9.067, 2.102, 5.454], [6.356, 6.26, 17.331], [9.126, 8.83, 7.611], [2.916, 5.759, 12.319], [10.117, 4.784, 8.335], [3.852, 3.66, 6.623], [1.049, 8.034, 7.678], [2.545, 8.28, 13.166], [8.272, 7.332, 5.611], [5.706, 0.946, 8.181], [7.556, 2.103, 9.915], [0.393, 10.077, 9.22], [5.2, 6.271, 7.237], [8.322, 10.027, 5.416], [3.523, 3.583, 8.183], [0.833, 0.903, 10.014], [2.095, 4.348, 12.096], [2.815, 3.183, 12.879], [6.336, 9.366, 12.356], [2.605, 4.09, 5.71], [10.39, 8.672, 8.614], [2.022, 0.528, 11.097], [8.968, 6.119, 11.854], [8.542, 2.036, 11.252], [5.964, 9.429, 10.812], [9.418, 4.707, 12.633], [1.323, 4.971, 6.085], [8.034, 4.657, 5.808], [4.728, 7.453, 6.232], [4.507, 6.543, 8.685], [7.152, 0.854, 8.932], [3.943, 8.838, 6.527], [2.975, 7.751, 10.487], [4.949, 4.838, 6.533], [10.188, 5.118, 9.892], [9.481, 3.463, 7.632], [6.614, 1.457, 5.735], [8.233, 0.871, 7.713], [0.058, 4.29, 5.346], [7.156, 10.059, 9.882], [4.357, 0.896, 12.582], [4.112, 7.957, 9.386], [1.112, 4.947, 7.713], [1.286, 8.006, 6.066], [10.043, 1.5, 10.804], [3.858, 2.145, 10.247], [4.82, 10.1, 6.101], [6.773, 6.34, 7.498], [8.642, 3.569, 11.774], [9.763, 7.768, 9.789], [9.26, 3.594, 6.014], [5.319, 1.043, 6.59], [2.723, 2.979, 9.438], [1.895, 9.295, 18.469], [3.657, 0.807, 11.158], [9.29, 6.03, 7.696], [9.034, 8.709, 5.987], [0.013, 8.662, 5.338], [8.076, 6.075, 6.615], [2.578, 8.879, 5.677], [1.52, 6.485, 5.588], [8.101, 0.973, 6.09], [5.059, 10.336, 15.07], [2.387, 7.304, 11.961], [10.081, 6.526, 10.744], [0.522, 4.466, 12.525], [3.565, 8.89, 8.106], [4.25, 2.17, 6.194], [0.824, 7.023, 11.595], [7.876, 1.175, 12.396], [7.617, 5.586, 23.916], [3.77, 3.695, 15.73], [4.905, 5.823, 24.016], [3.183, 9.012, 20.077], [7.91, 2.924, 15.984], [3.99, 9.604, 21.88], [7.84, 10.342, 14.917], [5.022, 1.92, 24.055], [8.929, 0.472, 24.058], [7.898, 2.171, 18.913], [8.145, 4.24, 20.817], [5.915, 3.383, 15.962], [9.72, 9.256, 17.048], [7.686, 7.514, 23.229], [2.123, 3.779, 22.446], [5.983, 7.536, 24.449], [0.703, 3.704, 24.035], [6.627, 10.23, 18.052], [5.171, 5.624, 18.259], [6.426, 0.442, 13.688], [7.812, 6.046, 18.04], [10.348, 9.085, 18.844], [8.962, 1.649, 21.664], [2.376, 1.475, 16.88], [10.279, 9.294, 23.851], [2.542, 7.203, 20.693], [4.979, 5.293, 20.207], [5.597, 3.469, 20.278], [5.892, 1.692, 19.314], [8.745, 8.272, 24.622], [9.032, 6.396, 22.085], [9.895, 5.323, 23.609], [6.412, 2.17, 22.622], [9.446, 2.558, 19.944], [3.436, 2.33, 22.974], [5.615, 5.61, 22.201], [10.362, 0.764, 19.037], [3.051, 5.236, 23.453], [3.7, 0.212, 24.215], [9.204, 9.227, 22.14], [7.107, 4.092, 22.467], [3.079, 4.652, 20.672], [4.89, 8.43, 19.281], [2.104, 5.42, 17.769], [10.978, 6.983, 24.095], [4.894, 9.15, 23.685], [6.682, 8.843, 20.06], [2.01, 1.044, 18.776], [5.352, 3.871, 24.53], [6.213, 0.231, 24.175], [8.74, 3.51, 23.514], [1.699, 3.017, 18.953], [10.611, 7.045, 19.406], [8.708, 6.172, 19.94], [4.026, 0.659, 19.251], [10.106, 2.015, 23.392], [4.534, 10.16, 10.422], [0.927, 0.566, 24.003], [6.709, 0.314, 20.61], [2.146, 3.536, 16.984], [7.549, 0.33, 22.55], [1.399, 5.432, 19.586], [0.52, 3.506, 15.94], [3.598, 7.564, 23.911], [2.408, 0.434, 22.482], [10.08, 4.515, 19.359], [2.015, 7.041, 22.704], [6.52, 8.984, 22.282], [1.009, 2.185, 21.846], [0.828, 5.344, 21.944], [1.557, 9.01, 22.818], [8.52, 8.429, 19.525], [6.72, 6.764, 20.378], [5.586, 8.017, 10.137], [4.861, 9.553, 17.05], [0.332, 9.907, 13.768], [5.647, 2.346, 14.266], [9.204, 4.534, 16.196], [8.392, 0.505, 16.889], [1.892, 10.526, 20.628], [7.485, 7.495, 14.275], [8.904, 4.93, 14.115], [6.002, 7.732, 16.723], [5.507, 2.248, 17.449], [6.392, 5.338, 15.959], [5.675, 4.562, 10.848], [3.488, 1.814, 14.429], [3.371, 6.598, 15.312]]}, "run_times": ["melt and quench of 2 cells with the learned potential PET-MAD, 64 runs (160 atoms): 1,852 to 6,949 s each on 4 vCPUs (AMD EPYC, Intel Xeon).", "r²SCAN relaxation, 125 runs (160 atoms): 99 to 931 s each on 16 vCPUs (AMD EPYC, Intel Xeon).", "HSE06 single point, 3 runs (160 atoms): 389 to 431 s each on 16 vCPUs (AMD EPYC)."]}